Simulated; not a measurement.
{"formula": "MnO2", "space_group": "Pnma", "property": "band gap and magnetic moments under pressure", "method": {"name": "r²SCAN+U (U = 1.7 eV on Mn), from cells of slightly less and more volume with the shape and atoms relaxed, at 0 K", "program": "dft", "known_error": "In our tests of r²SCAN on nine mostly stiff crystals without moments, the gap's dE/d ln V was on average 1.0 eV from the measured one and its dE/dP 7 meV per GPa, though a soft crystal's error per GPa can be many times that, and those tests say nothing of a magnet's slopes."}, "notes": ["The remaining notes are on the crystal's structure and ground state.", "In our tests on oxides, the gap in r²SCAN with a U missed measured ones by 0.5 eV on average, and was about as often too wide as too narrow.", "r²SCAN+U can choose the wrong magnetic order, or give one to a crystal that really has none."], "structure": {"cell": {"a": 9.24, "b": 2.863, "c": 4.52}, "sites": [["Mn", "4c", 0.1347, 0.25, 0.0285], ["O", "4c", 0.28, 0.25, 0.3211], ["O", "4c", 0.4655, 0.25, 0.7145]], "relaxed_in": "r²SCAN+U (U = 1.7 eV on Mn)", "starting_structure": "a measured one from the Crystallography Open Database"}, "values": {"gap_slope_with_pressure_meV_per_GPa": 18.7, "gap_slope_with_log_volume_eV": -2.37, "least_direct_gap_slope_with_log_volume_eV": -2.37, "log_moment_slope_with_log_volume": 0.38, "hydrostatic_bulk_modulus_GPa": 127}, "measured": ["Measured on MnO2 (pyrolusite, P42/mnm): bulk modulus 260 GPa (isothermal).", "Measured on MnO2 (phase not stated): bulk modulus 340 GPa (polycrystal, adiabatic, Birch-Murnaghan fit, initial density 4.31 g/cm3, shock-wave Hugoniot)."], "ground_state": {"method": "r²SCAN+U", "program": "dft", "energy_above_hull_meV_per_atom": 0, "band_gap_eV": 1.85, "magnetic_order": "antiferromagnetic"}, "notes_on_the_results": {"notes": ["With 2% less and more volume (steps of 0.02 in ln V), and the shape and atoms relaxed, in the same magnetic order, the pressure changes by +2.57 and −2.51 GPa, which is a bulk modulus of 127 GPa. Each 1% of volume changes a by −0.03%, b by 0.16% and c by 0.87%.", "The r²SCAN+U gap changes by +45 meV when squeezed and by −50 meV when stretched, so dE/d ln V is −2.37 eV and dE/dP is 18.7 meV per GPa.", "The gap stays direct, so the least direct gap has nearly the same slope.", "The integral of the spin density's size, which is 1.06 μB per atom, changes by −0.72% when squeezed and by +0.80% when stretched, so d ln m/d ln V is 0.38."]}, "run_times": {"this_property": ["r²SCAN+U relaxation in a fixed cell, 6 runs (12 atoms, 324 k-points, spin-polarised): from 11 s (1 step) to 31 s (5 steps) on 16 vCPUs (AMD EPYC), summing to 2.3 min.", "r²SCAN+U single point with band energies, 3 runs (12 atoms, 324 k-points, bands at 66 k-points, spin-polarised): 12 to 14 s each on 16 vCPUs (AMD EPYC), summing to 39 s.", "Together these used 47 vCPU-minutes."]}}